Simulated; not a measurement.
{"material": "MoS₂ on MoTeSe", "family": "stacked monolayers of transition-metal dichalcogenides", "design": {"first": "MoTeSe", "second": "MoS2"}, "what": "The band offsets of one monolayer on another. The barrier for an electron is the second sheet's conduction edge less the first's, and for a hole the first's valence edge less the second's. Where a sheet's two faces are of different elements, the one named last faces the other sheet. A polar sheet's free structure may be given either way up. No sheet's stability was tested. Structures are Cartesian, in Å.", "method": "Each free sheet is relaxed in r²SCAN+rVV10 within its structure type, after a rough relaxation in PBEsol. Its band edges against the vacuum are HSE06's, with r²SCAN's shift by spin–orbit coupling. A slightly strained common cell, relaxed in r²SCAN+rVV10, adds the dipole that joining makes. It stands for a twisted or incommensurate stack, on which the spacing and binding depend. The sheets' mixing of states and screening of each other are left out, as are excitons, and an alloy is one ordered cell. All is in VASP, without spin polarisation.", "check_against_measurements": {"summary": "Five measured barriers for electrons, all between dichalcogenides of Mo, W or Pt, were missed by 0.07 eV on average, and the difference between two that share a sheet by 0.13 eV, against 0.29 for predicting no change. Three are differences of excitons' energies that neglect their binding, so are probably too small (Baranowski 2017, Catanzaro 2023, Zhao 2024), one is converted from a valence offset (Li 2021, with Goryca 2019's gaps), and the only one from tunnelling spectra was missed by 0.26 eV (Zhang 2025). No polar sheet, no sheet of Zr, Hf or Pd, and no gap or binding energy was checked.", "properties": {"barrier for electrons": {"bar": "missed, with only five measured junctions and four independent changes, where it asks for six of each (their error in a change was 0.13 eV, against 0.29 for predicting none)", "least_change_taken_as_resolved": "0.3 eV"}}, "failed": {"barrier for holes": "an error in a change of 1.12 eV, against a bar of 0.35 and 1.07 for predicting no change, mostly through three doubtful measurements among nine"}}, "caution": "Some of these results are doubtful; see the notes after them.", "first": {"name": "MoTeSe", "formula": "MoTeSe", "structure_type": "trigonal prisms, like MoS₂", "edges_against_the_facing_vacuum_eV": {"r2SCAN": {"valence": -5.721, "conduction": -4.343}, "HSE06": {"valence": -5.924, "conduction": -4.208}, "HSE06_with_spin_orbit_shift": {"valence": -5.808, "conduction": -4.215}}, "edges_in_this_cell's_zone": ["K", "K"], "gap_eV": 1.592, "least_direct_gap_eV": 1.592, "vacuum_rise_from_far_to_facing_side_eV": 0.82, "before_relaxing": {"symbols": ["Se", "Mo", "Te"], "cell": [[3.3536, 0.0, 0.0], [-1.6768, 2.904303, 0.0], [0.0, 0.0, 17.613473]], "positions": [[-0.0, 1.936202, 7.0], [0.0, 0.0, 8.674731], [-0.0, 1.936202, 10.613473]]}, "relaxed": {"symbols": ["Se", "Mo", "Te"], "cell": [[3.423682, 0.0, 0.0], [-1.711841, 2.964995, 0.0], [0.0, 0.0, 17.458476]], "positions": [[-0.0, 1.976664, 7.0], [-0.0, 0.0, 8.606471], [-0.0, 1.976664, 10.458476]]}}, "second": {"name": "MoS2", "formula": "MoS2", "structure_type": "trigonal prisms, like MoS₂", "edges_against_the_facing_vacuum_eV": {"r2SCAN": {"valence": -6.111, "conduction": -4.344}, "HSE06": {"valence": -6.361, "conduction": -4.207}, "HSE06_with_spin_orbit_shift": {"valence": -6.286, "conduction": -4.212}}, "edges_in_this_cell's_zone": ["K", "K"], "gap_eV": 2.074, "least_direct_gap_eV": 2.074, "vacuum_rise_from_far_to_facing_side_eV": 0.0, "before_relaxing": {"symbols": ["S", "Mo", "S"], "cell": [[3.1571, 0.0, 0.0], [-1.57855, 2.734129, 0.0], [0.0, 0.0, 17.153204]], "positions": [[-0.0, 1.822753, 7.0], [0.0, 0.0, 8.576602], [-0.0, 1.822753, 10.153204]]}, "relaxed": {"symbols": ["S", "Mo", "S"], "cell": [[3.174149, 0.0, 0.0], [-1.587075, 2.748894, 0.0], [0.0, 0.0, 17.111484]], "positions": [[-0.0, 1.832596, 7.0], [-0.0, 0.0, 8.555742], [-0.0, 1.832596, 10.111484]]}}, "alignment": "type I, with both carriers lowest in MoTeSe", "barriers_from_first_into_second_eV": {"electron": 0.022, "hole": 0.459}, "stack": {"principal_strains": [[0.0052, 0.0052], [-0.0051, -0.0051]], "spacing_A": 3.422, "rigid_binding_meV_per_A2": 17.6, "rise_of_second_sheet_by_the_dipole_eV": 0.019, "before_relaxing": {"symbols": ["Se", "Mo", "Te", "Se", "Mo", "Te", "Se", "Mo", "Te", "Se", "Mo", "Te", "Se", "Mo", "Te", "Se", "Mo", "Te", "Se", "Mo", "Te", "Se", "Mo", "Te", "Se", "Mo", "Te", "Se", "Mo", "Te", "Se", "Mo", "Te", "Se", "Mo", "Te", "Se", "Mo", "Te", "Se", "Mo", "Te", "Se", "Mo", "Te", "Se", "Mo", "Te", "S", "Mo", "S", "S", "Mo", "S", "S", "Mo", "S", "S", "Mo", "S", "S", "Mo", "S", "S", "Mo", "S", "S", "Mo", "S", "S", "Mo", "S", "S", "Mo", "S", "S", "Mo", "S", "S", "Mo", "S", "S", "Mo", "S", "S", "Mo", "S", "S", "Mo", "S", "S", "Mo", "S", "S", "Mo", "S", "S", "Mo", "S", "S", "Mo", "S", "S", "Mo", "S"], "cell": [[13.765442, 0.0, 0.0], [-6.882721, 11.921222, 0.0], [0.0, 0.0, 23.90896]], "positions": [[0.0, 1.986871, 10.458476], [0.0, 0.0, 8.852005], [0.0, 1.986871, 7.0], [-1.72068, 4.967177, 10.458476], [-1.72068, 2.980306, 8.852005], [-1.72068, 4.967177, 7.0], [-3.44136, 7.947482, 10.458476], [-3.44136, 5.960611, 8.852005], [-3.44136, 7.947482, 7.0], [-5.16204, 10.927788, 10.458476], [-5.16204, 8.940917, 8.852005], [-5.16204, 10.927788, 7.0], [3.441361, 1.986871, 10.458476], [3.44136, 0.0, 8.852005], [3.441361, 1.986871, 7.0], [1.72068, 4.967177, 10.458476], [1.72068, 2.980306, 8.852005], [1.72068, 4.967177, 7.0], [0.0, 7.947482, 10.458476], [0.0, 5.960611, 8.852005], [0.0, 7.947482, 7.0], [-1.72068, 10.927788, 10.458476], [-1.72068, 8.940917, 8.852005], [-1.72068, 10.927788, 7.0], [6.882721, 1.986871, 10.458476], [6.882721, 0.0, 8.852005], [6.882721, 1.986871, 7.0], [5.162041, 4.967177, 10.458476], [5.162041, 2.980306, 8.852005], [5.162041, 4.967177, 7.0], [3.441361, 7.947482, 10.458476], [3.441361, 5.960611, 8.852005], [3.441361, 7.947482, 7.0], [1.720681, 10.927788, 10.458476], [1.720681, 8.940917, 8.852005], [1.720681, 10.927788, 7.0], [10.324081, 1.986871, 10.458476], [10.324081, 0.0, 8.852005], [10.324081, 1.986871, 7.0], [8.603401, 4.967177, 10.458476], [8.603401, 2.980306, 8.852005], [8.603401, 4.967177, 7.0], [6.882721, 7.947482, 10.458476], [6.882721, 5.960611, 8.852005], [6.882721, 7.947482, 7.0], [5.162041, 10.927788, 10.458476], [5.162041, 8.940917, 8.852005], [5.162041, 10.927788, 7.0], [10.452957, 0.588289, 16.90896], [11.539703, 2.052298, 15.353218], [10.452957, 0.588289, 13.797476], [8.279466, 5.607751, 16.90896], [9.366212, 7.07176, 15.353218], [8.279466, 5.607751, 13.797476], [7.917218, 2.470587, 16.90896], [9.003963, 3.934597, 15.353218], [7.917218, 2.470587, 13.797476], [0.672249, 11.254646, 16.90896], [8.641715, 0.797433, 15.353218], [0.672249, 11.254646, 13.797476], [5.743727, 7.490049, 16.90896], [6.830473, 8.954059, 15.353218], [5.743727, 7.490049, 13.797476], [5.381478, 4.352885, 16.90896], [6.468224, 5.816895, 15.353218], [5.381478, 4.352885, 13.797476], [5.01923, 1.215721, 16.90896], [6.105976, 2.679731, 15.353218], [5.01923, 1.215721, 13.797476], [3.207988, 9.372347, 16.90896], [4.294733, 10.836357, 15.353218], [3.207988, 9.372347, 13.797476], [2.845739, 6.235183, 16.90896], [3.932485, 7.699193, 15.353218], [2.845739, 6.235183, 13.797476], [2.483491, 3.09802, 16.90896], [3.570236, 4.562029, 15.353218], [2.483491, 3.09802, 13.797476], [-4.761478, 11.882078, 16.90896], [3.207988, 1.424866, 15.353218], [-4.761478, 11.882078, 13.797476], [0.31, 8.117482, 16.90896], [1.396746, 9.581491, 15.353218], [0.31, 8.117482, 13.797476], [-0.052249, 4.980318, 16.90896], [1.034497, 6.444328, 15.353218], [-0.052249, 4.980318, 13.797476], [-0.414497, 1.843154, 16.90896], [0.672249, 3.307164, 15.353218], [-0.414497, 1.843154, 13.797476], [6.105976, 10.627213, 16.90896], [0.31, 0.17, 15.353218], [6.105976, 10.627213, 13.797476], [-2.225739, 9.99978, 16.90896], [-1.138994, 11.46379, 15.353218], [-2.225739, 9.99978, 13.797476], [-2.587988, 6.862616, 16.90896], [-1.501242, 8.326626, 15.353218], [-2.587988, 6.862616, 13.797476], [10.815205, 3.725452, 16.90896], [-1.863491, 5.189462, 15.353218], [10.815205, 3.725452, 13.797476], [8.641715, 8.744915, 16.90896], [-4.036981, 10.208924, 15.353218], [8.641715, 8.744915, 13.797476]]}, "relaxed": {"symbols": ["Se", "Mo", "Te", "Se", "Mo", "Te", "Se", "Mo", "Te", "Se", "Mo", "Te", "Se", "Mo", "Te", "Se", "Mo", "Te", "Se", "Mo", "Te", "Se", "Mo", "Te", "Se", "Mo", "Te", "Se", "Mo", "Te", "Se", "Mo", "Te", "Se", "Mo", "Te", "Se", "Mo", "Te", "Se", "Mo", "Te", "Se", "Mo", "Te", "Se", "Mo", "Te", "S", "Mo", "S", "S", "Mo", "S", "S", "Mo", "S", "S", "Mo", "S", "S", "Mo", "S", "S", "Mo", "S", "S", "Mo", "S", "S", "Mo", "S", "S", "Mo", "S", "S", "Mo", "S", "S", "Mo", "S", "S", "Mo", "S", "S", "Mo", "S", "S", "Mo", "S", "S", "Mo", "S", "S", "Mo", "S", "S", "Mo", "S", "S", "Mo", "S", "S", "Mo", "S"], "cell": [[13.765442, 0.0, 0.0], [-6.882721, 11.921222, 0.0], [0.0, 0.0, 23.993534]], "positions": [[0.003609, 1.988465, 10.441428], [-0.00024, -0.000548, 8.846593], [-9.2e-05, 1.986792, 7.000028], [-1.720956, 4.968106, 10.451284], [-1.721015, 2.980958, 8.846793], [-1.720699, 4.967122, 7.000508], [-3.443496, 7.949753, 10.449825], [-3.440831, 5.960745, 8.846785], [-3.44121, 7.947383, 7.000288], [-5.163144, 10.92295, 10.447379], [-5.161979, 8.940623, 8.844654], [-5.162085, 10.927992, 7.000228], [3.441094, 1.985579, 10.450355], [3.441306, 7e-05, 8.846959], [3.441461, 1.986828, 7.000438], [1.721079, 4.966583, 10.451129], [1.721756, 2.980607, 8.845488], [1.720611, 4.967179, 7.000277], [-0.002476, 7.94589, 10.440714], [-0.00029, 5.959607, 8.845993], [2.7e-05, 7.947557, 7.0], [-1.71822, 10.931273, 10.447697], [-1.721422, 8.941566, 8.846205], [-1.720739, 10.927791, 7.00032], [6.880113, 1.98545, 10.448249], [6.883101, -1.9e-05, 8.846066], [6.88264, 1.986892, 7.000289], [5.159846, 4.97135, 10.443468], [5.161601, 2.98014, 8.846747], [5.162165, 4.967113, 7.000098], [3.442267, 7.944893, 10.450325], [3.440678, 5.96109, 8.845357], [3.441383, 7.947629, 7.000445], [1.724458, 10.927476, 10.447905], [1.721384, 8.940703, 8.846665], [1.720634, 10.92769, 7.00023], [10.323135, 1.987987, 10.449914], [10.324006, 0.000517, 8.845272], [10.324167, 1.986987, 7.000298], [8.605547, 4.962746, 10.444189], [8.603186, 2.979517, 8.845705], [8.603381, 4.967258, 7.000157], [6.886435, 7.949416, 10.448893], [6.883156, 5.961046, 8.846563], [6.882539, 7.947364, 7.00032], [5.157178, 10.929491, 10.447078], [5.161966, 8.940759, 8.847315], [5.162205, 10.927714, 7.000295], [10.452691, 0.588253, 16.992445], [11.538113, 2.052, 15.431409], [10.452951, 0.585498, 13.867234], [8.278964, 5.608348, 16.993469], [9.366557, 7.072649, 15.430546], [8.278561, 5.610322, 13.874188], [7.916929, 2.470023, 16.992291], [9.004327, 3.935213, 15.431393], [7.920158, 2.472551, 13.868453], [0.67243, 11.254023, 16.992624], [8.641685, 0.797368, 15.430168], [0.667862, 11.256148, 13.86952], [5.744029, 7.489824, 16.991654], [6.830515, 8.953458, 15.430696], [5.739871, 7.489087, 13.868663], [5.381554, 4.35252, 16.993534], [6.467496, 5.816928, 15.432062], [5.383457, 4.349233, 13.874279], [5.019294, 1.215759, 16.991782], [6.106912, 2.678475, 15.431297], [5.019005, 1.214999, 13.865473], [3.208555, 9.372525, 16.992004], [4.295615, 10.836325, 15.430842], [3.208743, 9.374467, 13.867198], [2.846114, 6.235412, 16.992473], [3.931715, 7.699348, 15.430579], [2.84713, 6.234748, 13.865615], [2.482917, 3.098551, 16.991198], [3.570155, 4.561819, 15.430436], [2.482078, 3.098483, 13.866823], [-4.761181, 11.881746, 16.993128], [3.208392, 1.425692, 15.430874], [-4.75938, 11.885705, 13.869808], [0.310833, 8.117129, 16.993455], [1.397434, 9.582655, 15.431742], [0.312829, 8.11905, 13.876892], [-0.052214, 4.980528, 16.992517], [1.035388, 6.443821, 15.430827], [-0.053886, 4.981223, 13.865687], [-0.414681, 1.843203, 16.993376], [0.671812, 3.30805, 15.430794], [-0.417253, 1.843161, 13.87701], [6.10604, 10.627897, 16.993131], [0.310729, 0.169904, 15.432239], [6.109613, 10.625768, 13.869999], [-2.226101, 9.999716, 16.992518], [-1.140142, 11.463501, 15.430988], [-2.227018, 9.996476, 13.870711], [-2.587922, 6.863106, 16.99188], [-1.501044, 8.325822, 15.431726], [-2.585858, 6.86026, 13.867517], [10.814618, 3.725245, 16.991735], [-1.863415, 5.1891, 15.430811], [10.814677, 3.726188, 13.865994], [8.641694, 8.745048, 16.992438], [-4.037606, 10.20868, 15.430425], [8.640495, 8.744741, 13.865362]]}}, "notes_on_the_results": {"warnings": ["One barrier is too near zero for this method to settle the type of alignment."]}, "run_times": ["r²SCAN+rVV10 relaxation of a free sheet in VASP, on 9×9 k-points (3 atoms): 276 s on 16 vCPUs (Intel Xeon).", "r²SCAN and HSE06 bands of a free sheet in VASP, on 18×18 k-points, 2 runs (3 atoms): 207 to 312 s each on 16 vCPUs (AMD EPYC, Intel Xeon).", "r²SCAN bands of a free sheet with spin–orbit coupling in VASP, on 36×36 k-points, 2 runs (3 atoms): 238 to 416 s each on 16 vCPUs (AMD EPYC, Intel Xeon).", "r²SCAN+rVV10 relaxation of a free sheet in VASP, on 10×10 k-points (3 atoms): 214 s on 16 vCPUs (AMD EPYC).", "r²SCAN+rVV10 search for the stack's spacing in VASP, on 2×2 k-points (105 atoms): 3,399 s on 60 vCPUs (AMD EPYC).", "r²SCAN+rVV10 relaxation of the stack in VASP, on 2×2 k-points (105 atoms): 2,462 s on 60 vCPUs (AMD EPYC).", "r²SCAN+rVV10 energy and dipole of the stack in VASP, on 2×2 k-points (105 atoms): 1,820 s on 60 vCPUs (AMD EPYC).", "r²SCAN+rVV10 energy and dipole of the stack's lower sheet in VASP, on 2×2 k-points (48 atoms): 1,284 s on 60 vCPUs (Intel Xeon).", "r²SCAN+rVV10 energy and dipole of the stack's upper sheet in VASP, on 2×2 k-points (57 atoms): 1,078 s on 60 vCPUs (AMD EPYC)."]}